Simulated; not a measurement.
{"formula": "Tl3Np3ZrS8", "space_group": "R-3m", "property": "Bader charges", "method": {"name": "r²SCAN+rVV10, with Bader's analysis of the density", "program": "our DFT code", "known_error": "In our tests on over 100 crystals, our DFT code's and VASP's mean charges of an element differed by 0.01 e in the median, and by about 0.3 e at most, in perchlorates, where our DFT code's match a calculation with all the electrons."}, "notes": ["A Bader charge is not an oxidation state: in a salt it's usually smaller, and in an alloy it also counts how the atoms share the space.", "Our own script averages the atoms' charges, and gives any maximum of the density on a bond between two like atoms of a non-metal or metalloid to those atoms.", "The values leave out spin–orbit coupling.", "The remaining notes are on the crystal's structure and ground state.", "A partly filled 5f shell has several states in r²SCAN, and a calculation can end in one that is up to 0.1 eV per atom above the lowest, with another gap and another ranking of the magnetic orders.", "The ground state's moments on neptunium are the spins alone, without the orbital moments that spin–orbit coupling brings. The real moments on neptunium, and their order, may be quite different, or they may vanish.", "r²SCAN puts the filled 5f levels of neptunium too high and the empty ones too low, so the real gap may be much wider than r²SCAN's.", "With spin–orbit coupling a gap in r²SCAN+rVV10 is usually too narrow, so it needn't be nearer the real one than the gap without.", "r²SCAN+rVV10 can choose the wrong magnetic order, or give one to a crystal that really has none."], "caution": "The crystal's structure or ground state is in some doubt; see the notes after the results.", "structure": {"cell": {"a": 8.034, "c": 22.322}, "sites": [["Tl", "9d", 0.5, 0, 0.5], ["Np", "9e", 0.5, 0, 0], ["Zr", "3a", 0, 0, 0], ["S", "6c", 0, 0, 0.2655], ["S", "18h", 0.1556, 0.8444, 0.0649]], "relaxed_in": "r²SCAN+rVV10", "starting_structure": "a calculated one from the Alexandria database"}, "values": {"mean_charges_e": {"Tl": 0.63, "Np": 1.87, "Zr": 2.17, "S": -1.21}, "mean_basin_volumes_Å3": {"Tl": 30.8, "Np": 20.9, "Zr": 12.9, "S": 29.6}}, "ground_state": {"method": "r²SCAN+rVV10", "program": "our DFT code", "energy_above_hull_meV_per_atom": 45, "magnetic_order": "ferromagnetic", "kind_of_order_is_decided_in_this_method": false}, "notes_on_the_results": {"notes": ["The basins leave out 3% of the cell, where the density is under 0.001 electrons per bohr³.", "The remaining notes are on the crystal's structure and ground state.", "The magnetic order is undecided, since the lowest states are too close to rank with confidence.", "The gap depends on the order: in r²SCAN+rVV10 and on the same k-points, another state, with opposed spins and no net moment, has a gap that is 0.07 eV wider."]}, "run_times": {"this_property": ["Our DFT code, r²SCAN+rVV10 single point with Bader charges (15 atoms, 100 k-points, spin-polarised): 4.4 min on 16 vCPUs (Intel Xeon)."]}}